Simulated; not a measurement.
{"formula": "Ag3Ga2Al6", "space_group": "R-3m", "property": "plasma frequency and Fermi velocity", "method": {"name": "r²SCAN", "program": "The DFT code and BoltzTraP2 26.3.1", "known_error": "In our tests on 28 metals, its plasma frequencies missed the measured ones by 13% in the median and were mostly too high, most of all in the magnets Fe and FeSn, at 1.7 and 2.6 times the measured."}, "notes": ["BoltzTraP2 interpolated the bands from 13786 irreducible k-points. The sums over the Fermi surface are at 300 K, without spin–orbit coupling. The plasma frequency is Drude's, unscreened. All electrons are taken to have one mean free path λ, which isn't calculated. Correlations that make electrons heavier are left out."], "values": {"plasma_frequency_eV": 7.24, "rms_fermi_velocity_1e5_m_per_s": 9.73, "resistivity_times_mean_free_path_1e-16_ohm_m2": 9.81, "lowest_plasma_frequency_eV": 5.68, "highest_plasma_frequency_eV": 7.9, "resistivity_times_mean_free_path_along_best_axis_1e-16_ohm_m2": 8.45, "resistivity_times_mean_free_path_along_worst_axis_1e-16_ohm_m2": 14.4}, "structure": {"cell": {"a": 2.922, "c": 73.347}, "sites": [["Ag", "3a", 0, 0, 0], ["Ag", "6c", 0, 0, 0.2727], ["Ga", "6c", 0, 0, 0.4543], ["Al", "6c", 0, 0, 0.0907], ["Al", "6c", 0, 0, 0.1819], ["Al", "6c", 0, 0, 0.3636]], "relaxed_in": "r²SCAN", "starting_structure": "a calculated one from the Alexandria database"}, "ground_state": {"method": "r²SCAN", "program": "dft", "energy_above_hull_meV_per_atom": 48, "magnetic_order": "none"}, "notes_on_the_results": {"notes": ["The plasma frequency is 7.90 eV in the ab plane and 5.68 along c, with a root mean square of 7.24. On their own k-mesh, these sums have 0.35 states per eV and atom at the Fermi level.", "The resistivity times λ is 8.45 × 10⁻¹⁶ Ω m² in the ab plane and 14.4 along c, with a harmonic mean of 9.81."]}, "run_times": {"this_property": ["r²SCAN single point with band energies (11 atoms, 361 k-points, bands at 60 k-points): 20 s on 4 vCPUs (AMD EPYC).", "r²SCAN single point with band energies, 27 runs (11 atoms, 361 k-points): from 6 s (bands at 130 k-points) to 53 s (bands at 1,253 k-points) on 16 vCPUs, summing to 14 min.", "BoltzTraP2, band interpolation and Boltzmann transport, 5 runs (11 atoms, 9 bands): from 11 s (60 irreducible k-points) to 38 s (2,312 irreducible k-points) on 4 vCPUs (AMD EPYC), summing to 92 s.", "BoltzTraP2, band interpolation and Boltzmann transport, 2 runs (11 atoms, 9 bands): 3.8 min (6,302 irreducible k-points) and 14 min (13,786 irreducible k-points) on 32 vCPUs.", "Together these used 13 vCPU-hours."]}}